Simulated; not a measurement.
{"formula": "NiPdGe", "space_group": "P4/nmm", "property": "surface energy and work function", "of": {"face": "(1 0 0)", "termination": "NiPdGe, with NiPdGe at 1.80 Å beneath it as cut"}, "method": {"name": "r²SCAN on a slab", "program": "dft", "known_error": "In our r²SCAN tests, work functions were 0.2 eV too low on average and up to 0.7 (37 faces of 16 crystals), and five elements' mean surface energies within 21% of measurement; compounds' are untested."}, "notes": ["The slab has no spin, so any moment that Ni would take up at the face is left out.", "The surface stress is rough: in our test on one face of a metal, it went from 0.8 to 1.9 N/m with the mesh and the thickness.", "The slab is bare and stoichiometric. A learned potential (PET-OMat) chose its cut and starting positions, from which r²SCAN relaxed it. A reconstruction may have been missed, and no other thickness was tried."], "caution": "The crystal's structure or ground state is in some doubt; see the notes after the results.", "structure": {"origin_choice": 2, "cell": {"a": 3.609, "c": 6.214}, "sites": [["Ni", "2a", 0.75, 0.25, 0], ["Pd", "2c", 0.25, 0.25, 0.3604], ["Ge", "2c", 0.25, 0.25, 0.7561]], "relaxed_in": "r²SCAN", "starting_structure": "a calculated one from the Materials Project", "slab": {"atoms": 24, "thickness_A": 14.4, "surface_cell": {"a": 3.61, "b": 6.21, "gamma": 90.0}}}, "values": {"surface_energy_J_per_m2": 1.65, "work_function_eV": 4.66, "tensile_surface_stress_averaged_over_directions_N_per_m": 1.1, "outer_atoms_move_out_from_slab_middle_A": {"Ni": -0.07, "Pd": -0.26, "Ge": 0.04}}, "ground_state": {"method": "r²SCAN", "program": "dft", "energy_above_hull_meV_per_atom": 0, "magnetic_order": "none"}, "notes_on_the_results": {"notes": ["The cut breaks 17.8 Pd–Ge (2.65 Å), 8.9 Ni–Ge (2.36 Å), 8.9 Ni–Ni (2.55 Å), 8.9 Ni–Pd (2.88 Å) and 8.9 Pd–Pd (3.09 Å) bonds per nm², for the two new faces together.", "Another cut of this face gives 1.7 J/m².", "The remaining notes are on the crystal's structure and ground state.", "Learned potentials relaxed some other structures of this formula and put them higher, and DFT didn't calculate them, so one may still be lower."]}, "run_times": {"this_property": ["The learned potential PET-OMat, first guess at the structure, which DFT may not use (6 atoms): 14 s on 4 vCPUs (AMD EPYC).", "The learned potential PET-OMat, screening and relaxations of candidate slabs, 3 runs (at most 112 atoms): from 32 s (1 face) to 2.9 min (12 faces) on 16 vCPUs, summing to 4.2 min.", "r²SCAN relaxation in a fixed cell, 4 runs (cell with vacuum): from 13 s (12 atoms, 100 k-points, 4 steps) to 2.1 min (48 atoms, 30 k-points, 5 steps) on 16 vCPUs (AMD EPYC), summing to 3.5 min.", "r²SCAN single point, 4 runs: from 14 s (6 atoms, 2,475 k-points) to 42 s (6 atoms, 2,520 k-points) on 4 vCPUs (AMD EPYC), summing to 1.7 min.", "r²SCAN single point, 4 runs: from 17 s (12 atoms, 1,350 k-points) to 2.3 min (48 atoms, 75 k-points, cell with vacuum) on 16 vCPUs (AMD EPYC), summing to 4.1 min.", "Together these used 3.3 vCPU-hours.", "These runs were for 4 cuts of its faces together."]}}